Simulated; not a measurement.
{"formula": "Y3Ag4Ge2Si2", "space_group": "Immm", "property": "Bader charges", "method": {"name": "r²SCAN, with Bader's analysis of the density", "program": "our DFT code", "known_error": "In our tests on over 100 crystals, our DFT code's and VASP's mean charges of an element differed by 0.01 e in the median, and by about 0.3 e at most, in perchlorates, where our DFT code's match a calculation with all the electrons."}, "notes": ["A Bader charge is not an oxidation state: in a salt it's usually smaller, and in an alloy it also counts how the atoms share the space.", "Our own script averages the atoms' charges, and gives any maximum of the density on a bond between two like atoms of a non-metal or metalloid to those atoms.", "Electrons between the atoms, as in an electride, count as an atom's unless the density has a maximum there."], "values": {"mean_charges_e": {"Y": 1.7, "Ag": -0.46, "Ge": -1.15, "Si": -0.48}, "mean_basin_volumes_Å3": {"Y": 16.0, "Ag": 19.6, "Ge": 25.4, "Si": 19.1}}, "structure": {"cell": {"a": 4.274, "b": 7.036, "c": 14.333}, "sites": [["Y", "2a", 0, 0, 0], ["Y", "4j", 0.5, 0, 0.3738], ["Ag", "8l", 0, 0.3029, 0.3263], ["Ge", "4h", 0, 0.1845, 0.5], ["Si", "4i", 0, 0, 0.2162]], "relaxed_in": "r²SCAN", "starting_structure": "a calculated one from the Open Quantum Materials Database"}, "ground_state": {"method": "r²SCAN", "program": "our DFT code", "energy_above_hull_meV_per_atom": 23, "magnetic_order": "none"}, "run_times": {"this_property": ["Our DFT code, r²SCAN single point with Bader charges (11 atoms, 432 k-points): 40 s on 4 vCPUs (AMD EPYC)."]}}